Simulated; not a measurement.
{"formula": "Ce2Te4O11", "space_group": "C2/c", "property": "magnetic ordering temperature, exchange couplings and magnons", "method": {"name": "r²SCAN+U (U = 1 eV on Ce) fit to collinear orders' energies, with a classical Monte Carlo", "program": "The DFT code and UppASD 6.0.2", "known_error": "Our tests had too few crystals with such spins to give its error."}, "notes": ["These values belong to the calculated collinear order, which may well not be the real one, and another order would have others.", "The couplings are from the energies of collinear orders, with the relaxed crystal held. 14 runs were made, in cells of up to 68 atoms. The k-meshes have 12 to 25 points.", "The Curie–Weiss temperature is much rougher than an ordering temperature, and can have the wrong sign where couplings compete.", "With the same couplings, quantum spins S would have mean-field and Curie–Weiss temperatures (S + 1)/S times as large as these classical ones.", "With a U the couplings and magnons may still be too strong. Classical spins order too low, which can hide that in the temperature.", "The remaining notes are on the crystal's structure and ground state.", "In our tests on UO₂, CeO₂ and CeF₃, the gap in r²SCAN+U was about 1 to 3 eV too narrow (against the measured gaps in Chen and Kaltsoyannis, J. Phys. Chem. C 126, 11426, 2022; Lukens et al., Chemical Science, 2023; and Itoh et al., Journal of Luminescence, 2009).", "r²SCAN+U can choose the wrong magnetic order, or give one to a crystal that really has none."], "caution": "Some of these results are doubtful; see the notes after them.", "values": {"curie_temperature_K": null}, "structure": {"cell": {"a": 12.784, "b": 5.29, "c": 16.475, "beta": 105.34}, "sites": [["Ce", "8f", 0.1182, 0.2467, 0.0376], ["Te", "8f", 0.1186, 0.2267, 0.7014], ["Te", "8f", 0.1315, 0.2194, 0.3724], ["O", "4e", 0, 0.6522, 0.25], ["O", "8f", 0.0262, 0.0932, 0.6018], ["O", "8f", 0.0751, 0.3773, 0.4536], ["O", "8f", 0.1437, 0.4494, 0.1705], ["O", "8f", 0.2058, 0.042, 0.9414], ["O", "8f", 0.2517, 0.4268, 0.3722]], "relaxed_in": "r²SCAN+U (U = 1 eV on Ce)", "starting_structure": "a measured one from the Crystallography Open Database"}, "ground_state": {"method": "r²SCAN+U", "program": "dft", "energy_above_hull_meV_per_atom": 0, "magnetic_order": "ferromagnetic", "kind_of_order_is_decided_in_this_method": false}, "notes_on_the_results": {"notes": ["Because of the f moments of Ce, none of the figures below is given as a value.", "They are fitted to E = −Σ J e·e over pairs of unit vectors, so a positive J favours parallel spins. There are 8 couplings, out to 7.4 Å, which take in those of longer bonds. Of the couplings, 1 is too small to tell from none, and taken as none. The fit has no separate term for one bond within that reach, at 6.59 Å, so its coupling is either missing or taken in by others. The fit misses the energies by 0.00 meV per spin, where those energies span 0.17 meV per spin. The spins are Ce 1.0 μB, by the orders' net moments. Spin–orbit coupling is left out, and the functional describes the f moments of Ce badly, so what follows may be far from the truth.", "The chief couplings in meV, each with the first atom's number of such neighbours: Ce–Ce +0.12 (1 at 3.89 Å), −0.01 (1 at 3.94 Å), +0.04 (1 at 3.98 Å), +0.01 (2 at 5.29 Å), 0.00 (1 at 6.54 Å), +0.01 (2 at 6.92 Å), 0.00 (2 at 7.41 Å).", "All of one atom's couplings add up to: Ce +0.19 meV.", "In the model this order is stable against every small turn, so no spiral, canting or other order lies lower.", "In a classical Monte Carlo (UppASD) it orders at 0.26 K, against 0.72 K in mean field. In one direction its order has next to no stiffness, since its layers or chains are hardly coupled or since couplings cancel, and a lone layer or chain of such spins never quite orders. So the Monte Carlo's figure is only an estimate: the temperature at which the order spreads across the finite sample that was simulated, or across one of its layers. Whether and where the real crystal orders would depend on its anisotropy and on quantum fluctuations, which are left out. The Curie–Weiss temperature is +0.72 K for these classical spins.", "Magnons, by UppASD's linear spin-wave theory without anisotropy: their band is 0.80 meV wide, and the stiffness D of ħω = Dq² is 0.62 meV Å², the geometric mean of three principal values that run from 0.24 to 1.4. That is an exchange stiffness A of 0.00 pJ/m.", "The remaining notes are on the crystal's structure and ground state.", "The magnetic order is undecided, since the lowest states are too close to rank with confidence."]}, "run_times": {"this_property": ["r²SCAN+U single point, 14 runs (spin-polarised): from 47 s (34 atoms, 25 k-points) to 8.4 min (68 atoms, 12 k-points) on 16 vCPUs, summing to 40 min.", "UppASD, classical Heisenberg Monte Carlo temperature scan with the model's ground state and spin waves (4 spins and 20 couplings per cell, supercells of some thousands of spins): 41 s on 16 vCPUs (AMD EPYC).", "Together these used 11 vCPU-hours."]}}